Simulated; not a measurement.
{"formula": "CaAg2HgBr6", "space_group": "R3", "property": "relaxed structure and formation energy", "method": {"name": "r²SCAN+rVV10", "program": "dft"}, "notes": ["A learned potential took the relaxation's first steps, and DFT finished it. No distortion of lower symmetry was looked for, except any that an order of spins or orbitals brings, so the crystal may be unstable against one.", "The values with spin–orbit coupling rest on a further run, with no atom moved. All the others leave it out.", "The hull is built from a list of measured and predicted phases of these elements, in the same method. Most of those were relaxed by a learned potential and then loosely by DFT, which in a few left the potential's cell as it was.", "In our tests the cohesive energies of 22 transition metals missed by 0.4 eV per atom on average, and a compound carries its elements' errors in proportion.", "A label such as Ag1 counts that element's sites, in the structure's order.", "The formation energy is relative to fcc Ag, fcc Ca, solid Hg and solid Br₂.", "Our list of phases has no other structure of this formula, so none was compared.", "r²SCAN+rVV10 puts Cu's and Ag's filled d levels too high, so such a compound's gap is typically 1 to 2 eV too narrow, and can close."], "structure": {"cell": {"a": 7.112, "c": 19.467}, "sites": [["Ag", "3a", 0, 0, 0], ["Ag", "3a", 0, 0, 0.4985], ["Ca", "3a", 0, 0, 0.6895], ["Hg", "3a", 0, 0, 0.1928], ["Br", "9b", 0.0017, 0.6891, 0.0976], ["Br", "9b", 0.0136, 0.3469, 0.2616]], "relaxed_in": "r²SCAN+rVV10", "before_relaxation": {"source": "a calculated one from the Alexandria database", "space_group": "R3", "cell": {"a": 7.257, "c": 19.697}, "sites": [["Ag", "3a", 0, 0, 0], ["Ag", "3a", 0, 0, 0.4977], ["Ca", "3a", 0, 0, 0.694], ["Hg", "3a", 0, 0, 0.1977], ["Br", "9b", 0.0013, 0.6924, 0.0999], ["Br", "9b", 0.0187, 0.3513, 0.2646]]}}, "values": {"formation_energy_eV_per_atom": -0.987, "energy_above_hull_meV_per_atom": 40, "cohesive_energy_eV_per_atom": 2.81, "band_gap_eV": 1.35, "gap_is_direct": true, "least_direct_gap_eV": 1.35, "density_g_per_cm3": 5.47, "volume_Å3_per_atom": 28.42, "magnetic_order": "none", "formation_energy_with_spin_orbit_eV_per_atom": -0.98, "band_gap_with_spin_orbit_eV": 1.35, "least_direct_gap_with_spin_orbit_eV": 1.35, "dimensions_of_bonding": 3, "is_polar": true, "nearest_neighbours_Å": {"Ag–Br": 2.77, "Hg–Br": 2.77, "Ca–Br": 2.86}, "neighbours": {"Ag1": "6 Br (3 at 2.79 and 3 at 2.92 Å) [AgBr₆ octahedron, angles 82 to 97°]", "Ag2": "6 Br (3 at 2.77 and 3 at 2.95 Å) [AgBr₆ octahedron, angles 84 to 99°]", "Ca": "6 Br (3 at 2.86 and 3 at 2.93 Å) [CaBr₆ octahedron, angles 85 to 96°]", "Hg": "6 Br (3 at 2.77 and 3 at 2.89 Å) [HgBr₆ octahedron, angles 83 to 99°]", "Br1": "2 Ag at 2.77 and 2.92 Å, 1 Ca at 2.86 Å and 1 Hg at 2.89 Å", "Br2": "1 Hg at 2.77 Å, 2 Ag at 2.79 and 2.95 Å and 1 Ca at 2.93 Å"}, "shortest_distances_of_other_pairs_Å": {"Ag–Ca": 3.72, "Ag–Hg": 3.75}, "lowest_mixture_of_other_formulas": [{"formula": "AgBr", "space_group": "Fm-3m", "share_of_atoms": 0.4, "formation_energy_eV_per_atom": -0.436, "structure_is_from": "the Materials Project"}, {"formula": "HgBr2", "space_group": "Cmc2_1", "share_of_atoms": 0.3, "formation_energy_eV_per_atom": -0.542, "structure_is_from": "the Materials Project"}, {"formula": "CaBr2", "space_group": "R-3m", "share_of_atoms": 0.3, "formation_energy_eV_per_atom": -2.298, "structure_is_from": "Alexandria"}], "energy_above_that_mixture_meV_per_atom": 40}, "notes_on_the_results": {"notes": ["Through its 6 Br, Ag1 shares a face with 1 Hg, edges with 3 Ca, and corners with 6 Ag (Ag–Br–Ag 132 to 133°) and 3 Hg. Through its 6 Br, Ag2 shares a face with 1 Ca, edges with 3 Hg, and corners with 6 Ag (Ag–Br–Ag 132 to 133°) and 3 Ca. Through its 6 Br, Ca shares a face with 1 Ag, edges with 3 Ag, and corners with 3 Ag and 6 Hg. Through its 6 Br, Hg shares a face with 1 Ag, edges with 3 Ag, and corners with 3 Ag and 6 Ca.", "The CaBr₂ in the mixture lies 7 meV per atom below a measured form, which is in space group Pnnm (COD 4031227).", "No moments survive from a start with parallel spins.", "The band gap is direct, at Γ."], "on_the_method": {"known_error": "On compounds with a large volume per atom in our tests, it missed measured formation enthalpies by 0.06 eV per atom and volumes by 1.7% on average. Its competing phases and elements may have used any of our builds. Put on one zero, their energies agreed within 0.13 meV per atom in nine of ten, but about one magnetic run in fifty ended in another state."}}, "run_times": {"relaxation_and_ground_state": ["The learned potential PET-MAD, first guess at the structure, which DFT may not use (10 atoms): 16 s on 4 vCPUs (AMD EPYC).", "r²SCAN+rVV10 single point, 3 runs (10 atoms): from 4 s (25 k-points) to 29 s (162 k-points) on 4 vCPUs, summing to 58 s.", "r²SCAN+rVV10 relaxation (10 atoms, 50 k-points, 5 steps): 5 s on 16 vCPUs (AMD EPYC).", "r²SCAN+rVV10 single point with band energies, 2 runs (10 atoms, 50 k-points): 13 s (bands at 40 k-points) and 13 s (bands at 3 k-points) on 4 vCPUs.", "r²SCAN+rVV10+SOC single point with band energies (10 atoms, 25 k-points, bands at 7 k-points): 16 s on 16 vCPUs (Intel Xeon).", "Together these used 12 vCPU-minutes."]}}